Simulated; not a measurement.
{"formula": "LiSiB6", "space_group": "Cmce", "property": "electric field gradients and quadrupole couplings", "method": {"name": "r²SCAN", "program": "dft", "known_error": "In our tests on 74 crystals, 83 quadrupole couplings of various elements lay typically 10% from the measured ones, and within 25% four times in five, though small ones can be far off."}, "notes": ["The gradients are for atoms at rest. Vzz is the tensor's principal value of largest size. A coupling is the size of eQVzz/h, for the isotope's tabulated quadrupole moment Q (Stone, IAEA, INDC(NDS)-0833, 2021). A site's number counts its element's sites in the structure's order.", "The remaining notes are on the crystal's structure and ground state.", "The gap in r²SCAN is typically 20 to 30% too narrow, by our tests."], "caution": "Some of these results are doubtful; see the notes after them.", "values": {"sites": {"Li": {"Vzz_1e21_V_per_m2": 0.062, "asymmetry": 0.88, "isotope": "7Li", "quadrupole_coupling_size_MHz": 0.06, "highest_NQR_line_MHz": 0.034}, "Si": {"Vzz_1e21_V_per_m2": -0.62, "asymmetry": 0.46}, "B1": {"Vzz_1e21_V_per_m2": -0.56, "asymmetry": 0.87, "Vzz_axis": "at 56° to its shortest bond (to B)", "isotope": "11B", "quadrupole_coupling_size_MHz": 0.55, "highest_NQR_line_MHz": 0.307}, "B2": {"Vzz_1e21_V_per_m2": -0.8, "asymmetry": 0.15, "Vzz_axis": "at 58° to its shortest bond (to B)", "isotope": "11B", "quadrupole_coupling_size_MHz": 0.789, "highest_NQR_line_MHz": 0.396}, "B3": {"Vzz_1e21_V_per_m2": -1.03, "asymmetry": 0.23, "Vzz_axis": "at 45° to its shortest bond (to B)", "isotope": "11B", "quadrupole_coupling_size_MHz": 1.01, "highest_NQR_line_MHz": 0.509}, "B4": {"Vzz_1e21_V_per_m2": -0.91, "asymmetry": 0.52, "Vzz_axis": "at 62° to its shortest bond (to B)", "isotope": "11B", "quadrupole_coupling_size_MHz": 0.896, "highest_NQR_line_MHz": 0.468}}}, "structure": {"cell": {"a": 6.102, "b": 10.983, "c": 8.411}, "sites": [["Li", "8f", 0, 0.1738, 0.1603], ["Si", "8f", 0, 0.1658, 0.8798], ["B", "8f", 0, 0.1007, 0.6506], ["B", "8f", 0, 0.152, 0.4439], ["B", "16g", 0.1591, 0.0393, 0.3344], ["B", "16g", 0.2344, 0.0793, 0.5315]], "relaxed_in": "r²SCAN", "starting_structure": "a calculated one from the Materials Project"}, "ground_state": {"method": "r²SCAN", "program": "dft", "energy_above_hull_meV_per_atom": 0, "magnetic_order": "none"}, "notes_on_the_results": {"notes": ["By Löwdin's projections, B2's p orbital along the axis of Vzz holds 0.97 electrons, and the two across it 0.78 each on average; B3's p orbital along the axis of Vzz holds 0.92 electrons, and the two across it 0.75 each on average; B4's p orbital along the axis of Vzz holds 0.97 electrons, and the two across it 0.76 each on average. These counts move charge from anions to cations, so they compare only between sites with like neighbours, and to about 0.03 electron. In our tests such counts followed large changes of a gradient, but not always those of about 10%.", "Where the asymmetry is near 1, Vzz's sign and axis say little."]}, "run_times": {"this_property": ["r²SCAN single point with electric field gradients (32 atoms, 144 k-points): 5 s on 16 vCPUs (AMD EPYC).", "r²SCAN single point (32 atoms, 144 k-points): 7 s on 16 vCPUs (AMD EPYC).", "Together these used 3.2 vCPU-minutes."]}}